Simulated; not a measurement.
{"material": "amorphous Ta₀.₆Ca₀.₄O₁.₉ on GaN", "family": "amorphous insulators on GaN and silicon carbide", "design": {"channel": "GaN", "host": "Ta", "guest": "Ca", "share": 0.4, "nitrogen": 0}, "what": "one cell of amorphous Ta₀.₆Ca₀.₄O₁.₉", "formula": "Ca15Ta22O70", "method": "Quenched from the melt with the learned potential PET-MAD, which also gave the vibrations, and relaxed with its cell in r²SCAN (our DFT code). The gap with vibrations is from one snapshot, so its difference from the gap at rest is noisy. A gap is at Γ. It passes over one filled level for every 20 anions, and up to as many empty ones that are spread over fewer than ten atoms. The optical permittivity is from r²SCAN in VASP.", "check_against_measurements": {"summary": "Barriers for holes were compared with 18 photoemission values from three groups, mostly of simple oxides on GaN. A change of insulator within one group's values was 0.63 eV off, against 1.03 eV for predicting no change, but among the metal oxides alone it was hardly better than predicting no change. Barriers for electrons failed the same check (1.6 eV off, no better than no change), and oxynitrides, the interface's own dipole and the other properties are unchecked.", "properties": {"barrier for holes": {"bar": "missed, with an error in a change of 0.63 eV, where 0.5 was allowed and predicting no change gives 1.03", "least_change_taken_as_resolved": "0.65 eV"}}, "failed": {"barrier for electrons": "an error in a change of 1.63 eV, against a bar of 0.50 and 1.60 for predicting no change"}}, "known_limit": "Against 12 measured cases on GaN and SiC, ten of this method's conduction edges were within about 0.8 eV, as often high as low. MgO's was about 3 eV too low, and that of an oxide of Al and Ti 1.5 eV too high. So a change in the barrier for electrons between insulators was no better than predicting none.", "caveats": ["By our own rule, a cell is partly crystallised if its cations' strongest Bragg peak is over half a perfect crystal's. Glassy ones have 0.15 to 0.4 of it, and some lie between.", "The hybrid's gaps of these glasses can miss those of real films by about 2 eV either way. Silica's is 9.9 eV against a measured 8.9 (Afanas'ev and Stesmans, 2000), and MgO's barriers on GaN are 2.3 eV for holes and 0.1 for electrons, against a measured 1.2 and 2.8 (Supardan and colleagues, 2019)."], "quench_ps": 14.1, "partly_crystallised": false, "density_g_cm3": 5.827, "optical_permittivity_zz": 3.46, "gap_ev": {"r2scan": 4.208, "hse06": 5.289, "dielectric_dependent_pbe0": 6.426, "dielectric_dependent_pbe0_with_vibrations": 6.099}, "cations": {"Ca": {"anions_around": 6.0, "median_bond_angstrom": 2.369}, "Ta": {"anions_around": 5.591, "median_bond_angstrom": 1.968}}, "largest_force_left_ev_angstrom": 0.044, "structure_from_learned_potential": {"lattice_angstrom": [[11.65, 0.0, 0.0], [0.0, 11.65, 0.0], [0.0, 0.0, 11.65]], "sites_fractional": [["O", 0.0036, 0.7546, 0.1044], ["Ta", 0.1977, 0.5008, 0.859], ["O", 0.7032, 0.2649, 0.5681], ["O", 0.2054, 0.119, 0.8701], ["Ca", 0.9871, 0.4338, 0.6964], ["Ca", 0.6545, 0.2749, 0.3732], ["Ca", 0.8023, 0.0261, 0.0461], ["Ta", 0.8815, 0.2637, 0.2233], ["Ta", 0.0979, 0.6695, 0.3634], ["Ta", 0.8833, 0.8992, 0.556], ["O", 0.7895, 0.8234, 0.6849], ["O", 0.5588, 0.4126, 0.4735], ["O", 0.8228, 0.0468, 0.6335], ["O", 0.0181, 0.0643, 0.2168], ["O", 0.43, 0.9985, 0.9286], ["O", 0.1923, 0.9, 0.1783], ["O", 0.9196, 0.3804, 0.3578], ["Ta", 0.8128, 0.5239, 0.3229], ["O", 0.0978, 0.4123, 0.5346], ["O", 0.6246, 0.115, 0.0766], ["O", 0.7589, 0.3765, 0.2207], ["O", 0.5383, 0.4195, 0.7085], ["O", 0.2157, 0.1689, 0.1088], ["Ca", 0.2812, 0.5413, 0.1726], ["O", 0.7824, 0.5125, 0.71], ["O", 0.8115, 0.1655, 0.3233], ["O", 0.6263, 0.991, 0.2974], ["O", 0.3714, 0.0002, 0.7074], ["O", 0.4952, 0.2058, 0.3024], ["O", 0.8905, 0.6492, 0.9425], ["O", 0.6706, 0.515, 0.9841], ["O", 0.78, 0.8422, 0.4541], ["Ta", 0.4032, 0.8739, 0.8335], ["Ta", 0.087, 0.3749, 0.3862], ["Ta", 0.5509, 0.6451, 0.9998], ["O", 0.2284, 0.6982, 0.2769], ["O", 0.9959, 0.0067, 0.4923], ["O", 0.7199, 0.2388, 0.825], ["O", 0.8045, 0.8497, 0.9589], ["Ta", 0.6668, 0.4141, 0.6011], ["O", 0.0635, 0.2022, 0.4136], ["Ta", 0.5002, 0.5841, 0.4179], ["O", 0.2699, 0.1738, 0.5632], ["O", 0.8337, 0.6036, 0.1819], ["O", 0.4531, 0.7692, 0.9487], ["O", 0.1099, 0.5123, 0.2993], ["O", 0.2335, 0.8811, 0.859], ["Ta", 0.4496, 0.5904, 0.6863], ["Ca", 0.3209, 0.8643, 0.3265], ["O", 0.2331, 0.0643, 0.3521], ["Ta", 0.1516, 0.1645, 0.251], ["Ta", 0.8341, 0.742, 0.0843], ["Ca", 0.066, 0.2462, 0.9839], ["O", 0.3978, 0.2408, 0.7731], ["O", 0.9713, 0.7722, 0.5722], ["Ta", 0.5348, 0.078, 0.2089], ["Ta", 0.7869, 0.545, 0.8755], ["O", 0.6738, 0.6963, 0.8556], ["Ca", 0.6591, 0.8041, 0.3015], ["O", 0.132, 0.0542, 0.6791], ["O", 0.9596, 0.1084, 0.8644], ["Ta", 0.1556, 0.0517, 0.5051], ["Ta", 0.8341, 0.149, 0.7633], ["O", 0.0589, 0.9559, 0.0027], ["O", 0.9219, 0.6169, 0.3921], ["O", 0.2208, 0.9111, 0.5113], ["Ta", 0.4394, 0.3846, 0.8571], ["Ca", 0.7129, 0.3241, 0.0125], ["O", 0.0435, 0.2938, 0.1967], ["O", 0.7348, 0.0188, 0.8502], ["Ca", 0.7877, 0.6611, 0.5595], ["O", 0.0991, 0.3772, 0.8471], ["O", 0.9172, 0.2568, 0.679], ["O", 0.0202, 0.8664, 0.7779], ["Ta", 0.7108, 0.854, 0.8172], ["Ca", 0.8895, 0.1835, 0.5024], ["O", 0.5898, 0.6099, 0.5936], ["Ca", 0.0754, 0.7319, 0.9275], ["Ca", 0.5647, 0.1241, 0.8783], ["Ca", 0.2787, 0.0016, 0.0418], ["O", 0.2277, 0.3083, 0.3189], ["O", 0.5604, 0.8882, 0.7709], ["O", 0.3828, 0.7326, 0.7188], ["O", 0.4851, 0.5548, 0.8628], ["Ca", 0.1555, 0.7677, 0.6521], ["O", 0.4114, 0.9832, 0.186], ["O", 0.8645, 0.4149, 0.9102], ["Ta", 0.0837, 0.9912, 0.8468], ["O", 0.4131, 0.4957, 0.3224], ["O", 0.842, 0.8758, 0.1784], ["O", 0.4805, 0.7364, 0.374], ["O", 0.1625, 0.6592, 0.5001], ["Ca", 0.3831, 0.3209, 0.427], ["O", 0.0354, 0.825, 0.3314], ["O", 0.775, 0.4737, 0.4905], ["O", 0.1087, 0.6061, 0.7715], ["O", 0.3846, 0.5616, 0.5412], ["Ta", 0.2882, 0.1296, 0.7231], ["O", 0.1878, 0.5863, 0.9937], ["O", 0.864, 0.212, 0.073], ["Ta", 0.0375, 0.897, 0.1879], ["O", 0.4583, 0.5835, 0.1034], ["O", 0.6671, 0.5985, 0.3516], ["O", 0.3118, 0.3979, 0.9512], ["O", 0.5333, 0.3081, 0.9537], ["O", 0.662, 0.7292, 0.0991], ["O", 0.322, 0.4851, 0.744]]}, "structure_after_r2scan": {"lattice_angstrom": [[11.681, -0.16, 0.285], [-0.16, 11.98, -0.229], [0.285, -0.229, 11.625]], "sites_fractional": [["O", 0.9997, 0.7654, 0.0996], ["Ta", 0.2011, 0.4831, 0.8604], ["O", 0.7088, 0.2875, 0.5554], ["O", 0.2131, 0.1089, 0.8805], ["Ca", 0.9768, 0.4072, 0.7151], ["Ca", 0.6458, 0.3015, 0.3579], ["Ca", 0.807, 0.0333, 0.0509], ["Ta", 0.8863, 0.2745, 0.2265], ["Ta", 0.0902, 0.6776, 0.3466], ["Ta", 0.8905, 0.8974, 0.5502], ["O", 0.8016, 0.8219, 0.6838], ["O", 0.545, 0.4188, 0.476], ["O", 0.8172, 0.0339, 0.6309], ["O", 0.0087, 0.0649, 0.2248], ["O", 0.4435, 0.995, 0.9338], ["O", 0.1893, 0.9117, 0.186], ["O", 0.9212, 0.418, 0.3159], ["Ta", 0.8023, 0.5356, 0.3005], ["O", 0.0553, 0.4304, 0.5336], ["O", 0.6257, 0.1053, 0.0918], ["O", 0.7573, 0.3857, 0.2105], ["O", 0.5468, 0.4207, 0.7135], ["O", 0.2209, 0.1653, 0.1247], ["Ca", 0.2799, 0.5379, 0.1664], ["O", 0.7828, 0.5202, 0.6964], ["O", 0.7878, 0.1842, 0.3141], ["O", 0.6154, 0.9784, 0.3118], ["O", 0.3835, 0.9926, 0.7158], ["O", 0.4931, 0.1993, 0.3183], ["O", 0.889, 0.6614, 0.9324], ["O", 0.6711, 0.5257, 0.9779], ["O", 0.7896, 0.836, 0.4513], ["Ta", 0.4121, 0.8705, 0.8404], ["Ta", 0.071, 0.3942, 0.3829], ["Ta", 0.5506, 0.6511, 0.0014], ["O", 0.2157, 0.7045, 0.2463], ["O", 0.0068, 0.0135, 0.5001], ["O", 0.7441, 0.2252, 0.8422], ["O", 0.8011, 0.8575, 0.9557], ["Ta", 0.6642, 0.4307, 0.5898], ["O", 0.9974, 0.2393, 0.3716], ["Ta", 0.4878, 0.5803, 0.416], ["O", 0.2742, 0.1605, 0.5806], ["O", 0.8242, 0.6188, 0.1668], ["O", 0.4593, 0.7723, 0.9539], ["O", 0.1174, 0.5188, 0.2948], ["O", 0.2437, 0.8808, 0.8781], ["Ta", 0.4489, 0.5874, 0.6938], ["Ca", 0.3251, 0.848, 0.3153], ["O", 0.2064, 0.0882, 0.371], ["Ta", 0.1339, 0.1727, 0.2582], ["Ta", 0.8309, 0.7563, 0.0766], ["Ca", 0.0815, 0.2298, 0.9888], ["O", 0.409, 0.2334, 0.7836], ["O", 0.9826, 0.78, 0.5697], ["Ta", 0.5371, 0.0704, 0.2272], ["Ta", 0.7842, 0.5607, 0.8635], ["O", 0.6754, 0.6986, 0.8528], ["Ca", 0.6545, 0.7998, 0.3091], ["O", 0.1486, 0.0262, 0.6934], ["O", 0.9662, 0.0847, 0.8598], ["Ta", 0.169, 0.0326, 0.5206], ["Ta", 0.8451, 0.1292, 0.7676], ["O", 0.0582, 0.9649, 0.0149], ["O", 0.9174, 0.6274, 0.372], ["O", 0.2377, 0.9015, 0.5002], ["Ta", 0.4502, 0.3825, 0.8596], ["Ca", 0.7332, 0.3424, 0.0072], ["O", 0.0532, 0.2946, 0.1769], ["O", 0.7293, 0.0132, 0.8499], ["Ca", 0.8133, 0.6578, 0.5535], ["O", 0.1027, 0.3599, 0.8511], ["O", 0.9252, 0.2297, 0.6735], ["O", 0.0404, 0.8403, 0.7954], ["Ta", 0.7124, 0.8532, 0.814], ["Ca", 0.8621, 0.1701, 0.496], ["O", 0.5881, 0.607, 0.5986], ["Ca", 0.0869, 0.7121, 0.9331], ["Ca", 0.5746, 0.1303, 0.9005], ["Ca", 0.2863, 0.0053, 0.0516], ["O", 0.207, 0.3091, 0.3453], ["O", 0.5648, 0.8721, 0.763], ["O", 0.3801, 0.7236, 0.7341], ["O", 0.4816, 0.5561, 0.8685], ["Ca", 0.1602, 0.7427, 0.6488], ["O", 0.4099, 0.984, 0.196], ["O", 0.864, 0.4349, 0.8875], ["Ta", 0.0949, 0.9721, 0.8559], ["O", 0.4012, 0.4896, 0.3239], ["O", 0.8394, 0.8851, 0.1768], ["O", 0.4692, 0.7271, 0.3749], ["O", 0.1632, 0.6714, 0.476], ["Ca", 0.3728, 0.3137, 0.4313], ["O", 0.0276, 0.8295, 0.3301], ["O", 0.7655, 0.4878, 0.4674], ["O", 0.1208, 0.5851, 0.7745], ["O", 0.3786, 0.5679, 0.5502], ["Ta", 0.3023, 0.1185, 0.7361], ["O", 0.1853, 0.5698, 0.9959], ["O", 0.8697, 0.2207, 0.0735], ["Ta", 0.0346, 0.9043, 0.1896], ["O", 0.4569, 0.596, 0.1103], ["O", 0.6505, 0.5958, 0.338], ["O", 0.3167, 0.3947, 0.9534], ["O", 0.547, 0.3186, 0.9536], ["O", 0.659, 0.7382, 0.0983], ["O", 0.3307, 0.4687, 0.7448]]}, "run_times": ["r²SCAN and HSE06 on the channel's crystal in our DFT code (4 atoms): 11 s on 16 vCPUs (Intel Xeon).", "melt, quench and vibrations of the glass with PET-MAD, 6 runs (107 atoms): 1,321 to 2,047 s each on 4 vCPUs (AMD EPYC).", "r²SCAN relaxation of the glass in our DFT code, 6 runs (107 atoms): 217 to 996 s each on 16 vCPUs (AMD EPYC, Intel Xeon).", "levels of the glass in our DFT code, once with HSE06 and twice with dielectric-dependent PBE0, 6 runs (107 atoms): 280 to 1,540 s each on 16 vCPUs (AMD EPYC, Intel Xeon).", "melt and quench of the insulator on the channel with PET-MAD, 10 runs (284 atoms): 825 to 2,512 s each on 16 vCPUs (AMD EPYC, Intel Xeon).", "r²SCAN relaxation of the stack in our DFT code, 10 runs (374 atoms): 382 to 1,075 s each on 16 vCPUs (AMD EPYC, Intel Xeon)."]}